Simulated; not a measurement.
{"formula": "EuGa2Se4", "space_group": "Fddd", "property": "relaxed structure and ground state", "method": {"name": "r²SCAN", "program": "dft", "in_general": "The crystal is relaxed with density functional theory in a plane-wave PAW code, using r²SCAN, a meta-GGA functional, with spin. DFT starts from a learned potential's guess (PET-MAD or PET-OMat) where that lies near the starting structure, and from the starting structure too where the guess goes far. A few collinear magnetic orders are tried wherever a moment survives, and the relaxation keeps the starting symmetry unless such an order lowers it. All this is at 0 K, for perfectly ordered crystals, without zero-point energy, spin–orbit coupling, a Hubbard U or long-range dispersion forces.", "caveats": ["r²SCAN can make the volume of a compound of divalent Eu 5% too small. It also binds trivalent Eu too weakly, by about 0.6 eV for each Eu atom beyond its usual error, in our test against measurement."]}, "notes": ["r²SCAN can make the volume of a compound of divalent Eu 5% too small. It also binds trivalent Eu too weakly, by about 0.6 eV for each Eu atom beyond its usual error, in our test against measurement."], "caution": "Some of these results are doubtful; see the notes after them.", "values": {"volume_Å3_per_atom": 26.52, "density_g_per_cm3": 5.43, "formation_energy_eV_per_atom": -1.211, "cohesive_energy_eV_per_atom": 3.78, "band_gap_eV": 0.37, "least_direct_gap_eV": 0.37, "magnetic_order": "ferrimagnetic", "net_spin_moment_μB_per_formula_unit": 0.0, "largest_atomic_spin_moment_μB": 6.91}, "structure": {"origin_choice": 2, "cell": {"a": 12.82, "b": 21.383, "c": 21.668}, "sites": [["Eu", "8a", 0.125, 0.125, 0.125], ["Eu", "8b", 0.125, 0.125, 0.625], ["Eu", "16g", 0.125, 0.125, 0.3731], ["Ga", "32h", 0.0845, 0.3042, 0.2497], ["Ga", "32h", 0.1232, 0.2615, 0.7505], ["Se", "32h", 0.0013, 0.2501, 0.3351], ["Se", "32h", 0.0013, 0.2503, 0.6653], ["Se", "32h", 0.001, 0.3436, 0.4989], ["Se", "32h", 0.0154, 0.0809, 0.7512]], "relaxed_in": "r²SCAN", "starting_structure": "a measured one from the Crystallography Open Database", "before_relaxation": {"space_group": "Fddd", "origin_choice": 2, "cell": {"a": 12.736, "b": 21.336, "c": 21.579}, "sites": [["Eu", "8a", 0.125, 0.125, 0.125], ["Eu", "8b", 0.125, 0.125, 0.625], ["Eu", "16g", 0.125, 0.125, 0.3731], ["Ga", "32h", 0.0842, 0.3044, 0.2498], ["Ga", "32h", 0.1233, 0.2614, 0.7506], ["Se", "32h", 0.0012, 0.2502, 0.3352], ["Se", "32h", 0.0014, 0.2502, 0.665], ["Se", "32h", 0.0008, 0.3432, 0.4986], ["Se", "32h", 0.0148, 0.0813, 0.751]]}}, "measured": ["Measured at an unlisted temperature: a = 12.736 Å, b = 21.336 Å and c = 21.579 Å (Revue de Chimie Minerale 18, 277, 1981; COD 1537039). The relaxed volume is 1.3% larger. In the measured cell, the relaxed fractional coordinates put every atom within 0.02 Å of its measured place."], "notes_on_the_results": {"notes": ["Relaxed EuGa₂Se₄: space group Fddd, 56 atoms in the primitive cell, 26.52 Å³ per atom, 5.43 g/cm³", "Neighbours: Eu1, Eu2 and Eu3 have 8 Se at 3.20 to 3.25 Å. Ga1 and Ga2 have 4 Se at 2.38 to 2.44 Å [GaSe₄, with angles of 98 to 123°]. Se1 and Se2 have 2 Ga at 2.43 to 2.44 Å (81 to 82° apart) and 2 Eu at 3.22 to 3.25 Å. Se3 and Se4 have 2 Ga at 2.38 to 2.44 Å (111 to 112° apart) and 2 Eu at 3.20 to 3.22 Å. The shortest Ga–Ga distance is 3.17 Å and Eu–Ga 3.99 Å.", "Formation energy: −1.211 eV per atom, from distorted bcc Eu (space group Cmme, antiferromagnetic in r²SCAN), α-Ga (space group Cmce) and trigonal Se (space group P3_121).", "Magnetism: undecided, since the lowest states are too close to rank with confidence. One has a net moment of 1.8 μB per formula unit, and the results here are for another, which is ferrimagnetic, with no net moment. Its opposed Eu moments are equal, as in an antiferromagnet, and it counts as ferrimagnetic only because no symmetry relates their sites. Spins are opposed in all of the Eu1–Eu3 pairs at 5.38 Å and in all of the Eu2–Eu3 pairs at 5.46 Å. The pairs that Se bridges at over 140° are Eu–Se–Eu at 6.23 Å (148 to 150°), all opposed. The moments within atomic spheres, whose radii are about 0.4 of each atom's shortest bond and so grow with it, are Eu1 6.91, Eu2 6.91, Eu3 −6.91 μB.", "This is the lowest state found from 46 collinear starts. On the structure relaxed from parallel spins, rougher runs with fewer k-points give the states these energies in meV per Eu, by the share of pairs that are opposed: this order (all of Eu1–Eu3 at 5.38 Å, all of Eu2–Eu3 at 5.46 Å, all of Eu1–Eu3 at 6.23 Å and all of Eu2–Eu3 at 6.23 Å), −0.5; all of Eu1–Eu3 at 5.38 Å, half of Eu2–Eu3 at 5.46 Å, all of Eu1–Eu3 at 6.23 Å and half of Eu2–Eu3 at 6.23 Å, −0.4; 3/4 of Eu1–Eu3 at 5.38 Å, 3/4 of Eu2–Eu3 at 5.46 Å, 3/4 of Eu1–Eu3 at 6.23 Å and 3/4 of Eu2–Eu3 at 6.23 Å, −0.3; parallel, 0. With the full k-points, and relaxed only where that promised a gain, this state lies 0.4 meV per Eu below parallel spins. Relaxing this order promised next to no gain, so its structure is the one to which the parallel start relaxed. In the rougher runs, an opposed order at 0.0 meV per Eu has a gap in r²SCAN that is 0.09 eV wider than parallel spins'. The list leaves out further states, from −0.3 up.", "Band gap (r²SCAN): 0.37 eV, direct, at Γ. Both edges belong to the spin of the negative moments. But r²SCAN puts europium's filled 4f states too high, so the real gap may be much wider."], "on_the_method": {"caveats": ["Band gap (r²SCAN): 0.37 eV, direct, at Γ. Both edges belong to the spin of the negative moments. But r²SCAN puts europium's filled 4f states too high, so the real gap may be much wider."]}}, "run_times": {"this_calculation": ["The learned potential PET-OMat, first guess at the structure, which DFT may not use (56 atoms): 11 s on 4 vCPUs (AMD EPYC).", "r²SCAN single point, 51 runs (spin-polarised): from 29 s (56 atoms, 2×2×2 k-mesh, light settings) to 3.5 min (56 atoms, 32 k-points) on 16 vCPUs, summing to 62 min.", "r²SCAN relaxation (56 atoms, 16 k-points, spin-polarised, 6 steps): 5.0 min on 16 vCPUs (Intel Xeon).", "r²SCAN single point with band energies, 2 runs (56 atoms, 3×3×3 k-mesh, spin-polarised): 1.9 min (bands at 5 k-points) and 6.8 min (bands at 48 k-points) on 16 vCPUs.", "Together these used 20 vCPU-hours."]}}